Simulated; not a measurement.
{"formula": "Y3Ni2Sn3", "space_group": "Cmcm", "property": "Mössbauer parameters", "of": {"nucleus": "119Sn"}, "method": {"name": "r²SCAN", "program": "dft", "known_error": "In our tests its isomer shifts missed 27 measured ones by 0.12 mm/s on average, and its splittings were typically a quarter off, and too large for tin(II)."}, "notes": ["The parameters are for atoms at rest. Velocities are for the γ ray of 23.87 keV. The splitting has the sign of eQVzz, for the excited level's tabulated quadrupole moment Q of −132 mb (Stone, IAEA, INDC(NDS)-0833, 2021). A site's number counts its element's sites in the structure's order.", "The isomer shift is against CaSnO₃ or SnO₂, from the density at the nucleus by a straight line that is fitted to the measured shifts of 27 sites. How well it ranks similar crystals hasn't been tested.", "Spin–orbit coupling is left out, which can move the gradients at and beside Sn. In our tests it moved some heavy elements' by next to nothing, and Bi's in Bi₂Se₃ by over half."], "structure": {"cell": {"a": 4.416, "b": 10.758, "c": 14.88}, "sites": [["Y", "4c", 0, 0.1416, 0.25], ["Y", "8f", 0, 0.42, 0.11], ["Ni", "8f", 0, 0.2952, 0.605], ["Sn", "4c", 0, 0.8445, 0.25], ["Sn", "8f", 0, 0.1328, 0.0373]], "relaxed_in": "r²SCAN", "starting_structure": "a calculated one from the Alexandria database"}, "values": {"sites": {"Sn1": {"isomer_shift_mm_per_s": 1.69, "quadrupole_splitting_mm_per_s": -0.45, "Vzz_1e21_V_per_m2": 5.22, "asymmetry": 0.43, "Vzz_axis": "along c"}, "Sn2": {"isomer_shift_mm_per_s": 1.73, "quadrupole_splitting_mm_per_s": -1.55, "Vzz_1e21_V_per_m2": 18.6, "asymmetry": 0.09, "Vzz_axis": "along b"}}, "mean_isomer_shift_mm_per_s": 1.72}, "ground_state": {"method": "r²SCAN", "program": "dft", "energy_above_hull_meV_per_atom": 2, "magnetic_order": "none"}, "notes_on_the_results": {"notes": ["By Löwdin's projections, Sn1's valence shell holds 1.33 s and 3.37 p electrons, of which the p orbital along the axis of Vzz holds 1.07 electrons, and the two across it 1.15 each on average; Sn2's valence shell holds 1.38 s and 3.15 p electrons, of which the p orbital along the axis of Vzz holds 0.90 electrons, and the two across it 1.12 each on average. These counts move charge from anions to cations, so they compare only between sites with like neighbours, and to about 0.03 electron. In our tests such counts followed large changes of a gradient, but not always those of about 10%. In a few test crystals an s electron was worth about +3.6 mm/s of shift, and a p electron −0.4."]}, "run_times": {"this_property": ["r²SCAN single point with electric field gradients, 2 runs (16 atoms): 17 s (288 k-points) and 28 s (576 k-points) on 16 vCPUs (AMD EPYC).", "r²SCAN single point (16 atoms, 288 k-points): 19 s on 16 vCPUs (AMD EPYC).", "Together these used 17 vCPU-minutes."]}}